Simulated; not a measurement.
{"formula": "CsK2Ag3Sb2", "space_group": "R-3m", "property": "relaxed structure and formation energy", "method": {"name": "r²SCAN+rVV10", "program": "dft"}, "notes": ["A learned potential took the relaxation's first steps, and DFT finished it. No distortion of lower symmetry was looked for, except any that an order of spins or orbitals brings, so the crystal may be unstable against one.", "The values with spin–orbit coupling rest on a further run, with no atom moved. All the others leave it out.", "The hull is built from a list of measured and predicted phases of these elements, in the same method. Most of those were relaxed by a learned potential and then loosely by DFT, which in a few left the potential's cell as it was.", "In our tests the cohesive energies of 22 transition metals missed by 0.4 eV per atom on average, and a compound carries its elements' errors in proportion.", "The formation energy is relative to bcc Cs, bcc K, fcc Ag and rhombohedral Sb.", "Our list of phases has no other structure of this formula, so none was compared.", "The gap in r²SCAN+rVV10 is typically 20 to 30% too narrow, by our tests.", "With spin–orbit coupling a gap in r²SCAN+rVV10 is usually too narrow, so it needn't be nearer the real one than the gap without."], "values": {"formation_energy_eV_per_atom": -0.425, "energy_above_hull_meV_per_atom": 0, "cohesive_energy_eV_per_atom": 2.64, "band_gap_eV": 1.27, "gap_is_direct": true, "least_direct_gap_eV": 1.27, "density_g_per_cm3": 5.09, "volume_Å3_per_atom": 31.72, "magnetic_order": "none", "formation_energy_with_spin_orbit_eV_per_atom": -0.425, "band_gap_with_spin_orbit_eV": 1.14, "least_direct_gap_with_spin_orbit_eV": 1.14, "dimensions_of_bonding": 3, "is_polar": false, "nearest_neighbours_Å": {"Ag–Sb": 2.71, "K–Sb": 3.58, "Cs–Sb": 4.0}, "neighbours": {"Cs": "6 Sb at 4.00 Å, 6 K at 4.02 Å and 6 Ag at 4.22 Å", "K": "4 Sb (3 at 3.58 and 1 at 3.63 Å), 6 Ag at 3.67 Å, 1 K at 3.95 Å and 3 Cs at 4.02 Å", "Ag": "2 Sb at 2.71 Å (180° apart), 4 Ag at 3.10 Å, 4 K at 3.67 Å and 2 Cs at 4.22 Å", "Sb": "3 Ag at 2.71 Å, 4 K (3 at 3.58 and 1 at 3.63 Å) and 3 Cs at 4.00 Å"}, "lowest_mixture_of_other_formulas": [{"formula": "K3Ag3Sb2", "space_group": "R-3m", "share_of_atoms": 0.667, "formation_energy_eV_per_atom": -0.398, "structure_is_by_analogy": true}, {"formula": "Cs3Ag3Sb2", "space_group": "R-3m", "share_of_atoms": 0.333, "formation_energy_eV_per_atom": -0.42, "structure_is_from": "OQMD"}], "energy_above_that_mixture_meV_per_atom": -20}, "structure": {"cell": {"a": 6.194, "c": 22.913}, "sites": [["Cs", "3a", 0, 0, 0], ["K", "6c", 0, 0, 0.4138], ["Ag", "9d", 0.5, 0, 0.5], ["Sb", "6c", 0, 0, 0.2554]], "relaxed_in": "r²SCAN+rVV10", "before_relaxation": {"source": "a calculated one from the Open Quantum Materials Database", "space_group": "R-3m", "cell": {"a": 6.327, "c": 22.905}, "sites": [["Cs", "3a", 0, 0, 0], ["K", "6c", 0, 0, 0.4136], ["Ag", "9d", 0.5, 0, 0.5], ["Sb", "6c", 0, 0, 0.2555]]}}, "notes_on_the_results": {"notes": ["The relaxed crystal is itself among the listed phases, one from OQMD.", "No moments survive from a start with parallel spins.", "The band gap is direct, at the zone-boundary point k = (0, 0, 1.5). Here k is in the reciprocal axes of the conventional cell."], "on_the_method": {"known_error": "On compounds with a large volume per atom in our tests, it missed measured formation enthalpies by 0.06 eV per atom and volumes by 1.7% on average. Its competing phases and elements may have used any of our builds. Put on one zero, their energies agreed within 0.13 meV per atom in nine of ten, but about one magnetic run in fifty ended in another state."}}, "run_times": {"relaxation_and_ground_state": ["The learned potential PET-MAD, first guess at the structure, which DFT may not use (8 atoms): 11 s on 4 vCPUs (AMD EPYC).", "r²SCAN+rVV10 single point, 3 runs (8 atoms): from 10 s (25 k-points) to 17 s (196 k-points) on 4 vCPUs (Intel Xeon), summing to 40 s.", "r²SCAN+rVV10 relaxation (8 atoms, 49 k-points, 5 steps): 15 s on 4 vCPUs (Intel Xeon).", "r²SCAN+rVV10 single point with band energies, 2 runs (8 atoms, 49 k-points): 16 s (bands at 48 k-points) and 19 s (bands at 26 k-points) on 4 vCPUs (Intel Xeon).", "r²SCAN+rVV10+SOC single point with band energies, 2 runs (8 atoms, 25 k-points): 8 s (bands at 8 k-points) and 9 s (with a search for the band edges over many further k-points) on 16 vCPUs (Intel Xeon).", "Together these used 11 vCPU-minutes."]}}